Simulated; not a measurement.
{"what": "the Cl 2p, Al 2p and O 1s XPS lines at a defect", "defect": "a vacancy of O", "passivant": "Cl", "place": "5.1 Å into the amorphous Al₂O₃ from interface 1, amorphous InGaZnO₄ under amorphous Al₂O₃", "stack": "amorphous Al₂O₃ on amorphous InGaZnO₄", "series": ["XPS lines: Cl at the O vacancy of amorphous Al₂O₃ in a stack of amorphous Al₂O₃ on amorphous InGaZnO₄, by its depth at interface 1, amorphous InGaZnO₄ under amorphous Al₂O₃"], "model": "The clean cell has 270 atoms and is 11.0 × 11.0 Å in the plane. It repeats 14 Å of amorphous InGaZnO₄ and 11 Å of amorphous Al₂O₃, with no vacuum. The periodic stack has 14 Å of amorphous InGaZnO₄ and 11 Å of amorphous Al₂O₃, with two abrupt interfaces and no hydrogen. Both glasses were melted and quenched together, with walls to keep their cations from mixing, on the learned potential NEP89, and then annealed on the learned potential PET-MAD, while a restraint kept the layers from polarising along the normal. This one was chosen from 8 that r²SCAN relaxed, by their energies, gaps, built-in fields and odd coordinations. r²SCAN aged it by keeping whichever of 630 local disturbances lowered it, and relaxed its atoms and its period at a fixed area. The disorder of so small a cell leaves a built-in field of about 0.4 V/nm in the amorphous InGaZnO₄, in r²SCAN. It is one model of many possible local structures.", "method": "XPS binding energies by ΔSCF in VASP 6.6.1, with plane waves to 420 eV and PAW potentials, in the screened hybrid HSE06, the meta-GGA r²SCAN and the GGA PBEsol, each self-consistent. A binding energy is the total energy with one core electron taken from one atom, less the ground state's, with the atoms held. The valence electrons relax about the hole. The hole is spherical and has no spin, and the other core electrons are frozen, so there are no multiplets, spin–orbit splittings, satellites or widths. The structures were relaxed beforehand in our DFT code's HSE06. The runs have the one k-point (¼, ¼, ¼). The electron leaves the cell, and the hole's periodic images are removed by this study's own solution of Komsa and Pasquarello's model, with the layers' calculated optical permittivities. That leaves a lone hole at its nearest interface, with the thick layer on each side going on for ever, and with any layer of under 8.5 Å between them as it is. No layer has free carriers. The defect has the lowest form that a search found near its site, from starts that were built by rule or proposed by learned potentials. It's named as it was built, and its bonds show what it became. Only a few of the added and near atoms have a hole. Most near ones were picked for a bond to an added atom or for the largest change of their potential in our DFT code, so they aren't typical. Each charge has the spin that a search for lower electronic states found in our DFT code, and keeps it with the hole. Of the charges that stayed at the defect, those given are up to three that HSE06 has lowest as the Fermi level crosses the upper half of the gap of amorphous InGaZnO₄, with the one at its top, and the neutral one of a bare O vacancy. None under −4 was tried, and those over +4 only for some impurities and added protons. The defect's own images are removed by that model too, with static permittivities, and its cell is lined up with the clean stack at the far atoms. The PAW files are Al_GW, Cl_GW, Ga_d, In_d, O and Zn. VASP's warning from BRMIX comes once, as a charged cell's run starts from neutral atoms' densities, and is harmless there. Where mixing didn't settle, a run went on by direct minimisation, and any error from FEXCP is that first try's.", "known_errors": "Against measurements, this study's HSE06 values (r²SCAN's at metals) were off on average by 0.32 eV (28.4%) in 55 shifts of atoms at interfaces or defects (with the right sign in 50 of the 51 of 0.3 eV or more), 0.33 eV (12.1%) in 16 shifts between layers (with the right sign in 16 of the 16 of 0.3 eV or more) and 0.42 eV (42% of a typical shift of 1 eV) in 38 lines counted from another element's or from a metal's Fermi level. Our marks are 25% with nine right signs in ten for each of the first two groups, and 0.5 eV for the third. By those, the first misses. Without GeO₂'s values, whose miss led us to change Ge's PAW file, the first group was 0.29 eV (26.6%) off, and the first misses. 49 more measured values have no calculated one. A measured peak's assignment to a bonding is itself often inferred, and some were measured on another shell, as Ga's and Ge's 3d. Of the shifts in the first two groups, O's 12 were 0.50 eV (32.1%) off. As a test of the frozen core, HSE06's shifts between gas molecules were set against all-electron ΔSCF in PySCF: Cl 2p was, on average over 2 shifts, 0.04 eV (4%) too large; Al 2p was, on average over 2 shifts, 0.15 eV (12%) off; O 1s was, on average over 15 shifts, 0.02 eV (1%) off. In r²SCAN, a cell of twice the area moved six shifts in three clean stacks by up to 0.04 eV (4% of a shift of 1 eV), and a 4 × 4 mesh of k-points by up to 0.01. A shift between two layers includes this model's interface dipole. Its error can only be judged from the band offsets, which have the functional's own error too. In our DFT code's HSE06 its barrier for holes from amorphous InGaZnO₄ into amorphous Al₂O₃, as a mean over its interfaces, is 1.21 eV (127%) under one laboratory's measurement, and has the opposite sign, so which side's band edge is the higher is probably wrong here. Over this study's defects the size checks average 0.02, 0.03 and 0.07 eV at charges 0, ±1 and ±2 (about 9, 3 and 6% of the initial-state changes), though far-reaching forms have none. At ±3 and ±4, where few have one, the correction for the defect's images averages 0.4 eV (25%). No higher charge has one, so those are the least sure. ", "conventions": "A shift is positive where the binding energy is higher, and counts from a layer's mean line in the clean stack: Al 2p and O 1s from that of the amorphous Al₂O₃ and O 1s from that of the amorphous InGaZnO₄. A mean line is that of the layer's regular inner atoms, with their mean initial state and the mean screening of up to three of them. A shift's initial-state part is that of the core's Kohn–Sham level in the ground state, and its final-state part is the rest, which comes from how the hole is screened. Where both layers have an element, each atom's shift counts from the layer in which it lies. No shift between the two layers is given, since this model's interface dipole is probably far from a real stack's. Each binding energy is calculated as a difference from the same line in a gas, and put on an absolute scale by the measured Cl 2p₃/₂ at 207.22 eV in HCl (as given in Jolly, Lawrence Berkeley Laboratory report LBL-2565, 1974, on an old scale that is probably about 0.2 eV low), Al 2p at 79.33 eV in Al(C₅H₇O₂)₃ (as given in Schaaf, Lawrence Berkeley Laboratory preprint LBL-4176, 1975, on an old scale that is probably about 0.2 eV low) and O 1s at 539.9 eV in H₂O (as given in Huang, J. Chem. Theory Comput., 20, 7990, 2024). A shift uses no measured value. The valence edge of amorphous InGaZnO₄ is its bulk's, at the layer's middle in the clean stack, in each functional's own bands, and a crystal's includes spin–orbit coupling. Its distance from this cell's last filled level is our DFT code's, with r²SCAN's for PBEsol. A measurement from the Fermi level is higher by that level's height over the edge. An IAO charge is an atom's charge in our DFT code's intrinsic atomic orbitals, in HSE06, without the hole. Atoms keep their numbers in the clean stack. A depth counts from the plane that divides two layers, which an interface's own atoms can lie on either side of. Interface 1 is amorphous InGaZnO₄ under amorphous Al₂O₃. Interface 2 is amorphous InGaZnO₄ over amorphous Al₂O₃. Added atoms follow the last. A change is an atom's binding energy with the defect, less its own in the clean stack. Places in Å count from the defect's centre, with z across the layers.", "mean_lines_of_the_clean_stack": [{"line": "O 1s", "layer": "amorphous InGaZnO₄", "inner_atoms": 45, "of_which_a_hole_counts_in_the_mean": 3, "shift_eV": "the zero", "O 1s binding energy from the valence edge of amorphous InGaZnO₄, eV": {"HSE06": 527.74, "r²SCAN": 528.57, "PBEsol": 528.93}, "standard_deviation_of_their_initial_state_shifts_in_PBEsol_eV": 0.34, "slope_of_the_layer's_initial_state_shifts_along_z_in_PBEsol_eV_per_nm": -0.08, "part of the line that is screening by the other layers, in the continuum model, eV": 0.02}, {"line": "Al 2p", "layer": "amorphous Al₂O₃", "inner_atoms": 25, "of_which_a_hole_counts_in_the_mean": 3, "shift_eV": "the zero", "Al 2p binding energy on a scale that puts the mean O 1s line of the amorphous Al₂O₃ at 531 eV, eV": {"HSE06": 74.56, "r²SCAN": 74.51, "PBEsol": 74.42}, "standard_deviation_of_their_initial_state_shifts_in_PBEsol_eV": 0.38, "slope_of_the_layer's_initial_state_shifts_along_z_in_PBEsol_eV_per_nm": 0.22, "part of the line that is screening by the other layers, in the continuum model, eV": -0.04}, {"line": "O 1s", "layer": "amorphous Al₂O₃", "inner_atoms": 40, "of_which_a_hole_counts_in_the_mean": 3, "shift_eV": "the zero", "standard_deviation_of_their_initial_state_shifts_in_PBEsol_eV": 0.42, "slope_of_the_layer's_initial_state_shifts_along_z_in_PBEsol_eV_per_nm": 0.22, "part of the line that is screening by the other layers, in the continuum model, eV": -0.05}], "the_same_atoms_in_the_clean_stack": [{"atom": "Al154", "place": "3.4 Å into the amorphous Al₂O₃ from interface 1", "bonds_angstrom": {"O205": 1.748, "O215": 1.765, "O79": 1.769, "O210": 1.885, "O98": 2.178}, "iao_charge": 1.32, "Al 2p shift, eV": {"HSE06": 0.14, "r²SCAN": 0.13, "PBEsol": 0.12}, "parts_of_PBEsol's_shift_eV": {"initial_state": 0.12, "final_state": 0.0}}, {"atom": "O217", "place": "5.3 Å into the amorphous Al₂O₃ from interface 2", "bonds_angstrom": {"Al174": 1.782, "Al151": 1.807, "Al161": 1.828}, "bond_angles_degrees": [107, 114, 139], "iao_charge": -0.89, "O 1s shift, eV": {"HSE06": 0.07, "r²SCAN": 0.06, "PBEsol": 0.06}, "parts_of_PBEsol's_shift_eV": {"initial_state": -0.02, "final_state": 0.08}}], "with_the_defect": [{"charge": "+1", "net_spin_moment_mu_B": 0, "Fermi levels at which our DFT code's HSE06 has it lowest of the charges that stayed at the defect, in eV over the valence edge of amorphous InGaZnO₄ where that layer comes nearest, in a gap of 2.62 eV": [0.0, 2.62], "place": "5.2 Å into the amorphous Al₂O₃ from interface 1", "new_bonds_angstrom": {"O62–Al154": 2.13, "O82–Al176": 2.22, "Al154–Cl271": 2.26, "Al156–Cl271": 2.32, "Al161–Cl271": 2.44}, "broken_bonds_angstrom": {"O82–Al149": 2.6}, "atoms_with_a_hole": [{"atom": "Cl271", "which": "added", "place": "5.2 Å into the amorphous Al₂O₃ from interface 1", "bonds_angstrom": {"Al154": 2.256, "Al156": 2.32, "Al161": 2.435}, "bond_angles_degrees": [85, 124, 127], "iao_charge": -0.07, "Cl 2p₃/₂ binding energy on a scale that puts the mean O 1s line of the amorphous Al₂O₃ at 531 eV, eV": {"HSE06": 200.5, "r²SCAN": 200.45, "PBEsol": 200.32}}, {"atom": "Al154", "which": "bonded to the added Cl", "place": "2.9 Å into the amorphous Al₂O₃ from interface 1", "bonds_angstrom": {"O205": 1.755, "O215": 1.757, "O210": 1.849, "O62": 2.132, "O98": 2.145, "Cl271": 2.256}, "iao_charge": 1.21, "Al 2p shift, eV": {"HSE06": 0.8, "r²SCAN": 0.79, "PBEsol": 0.69}, "parts_of_PBEsol's_shift_eV": {"initial_state": 0.86, "final_state": -0.17}, "change_eV": {"HSE06": 0.66, "r²SCAN": 0.65, "PBEsol": 0.57}, "parts_of_PBEsol's_change_eV": {"initial_state": 0.74, "final_state": -0.17}}, {"atom": "O217", "which": "2.9 Å from the defect's centre", "place": "5.3 Å into the amorphous Al₂O₃ from interface 2", "bonds_angstrom": {"Al174": 1.784, "Al161": 1.83, "Al151": 1.888}, "bond_angles_degrees": [107, 125, 128], "iao_charge": -0.88, "O 1s shift, eV": {"HSE06": 0.79, "r²SCAN": 0.78, "PBEsol": 0.72}, "parts_of_PBEsol's_shift_eV": {"initial_state": 0.77, "final_state": -0.05}, "change_eV": {"HSE06": 0.73, "r²SCAN": 0.71, "PBEsol": 0.66}, "parts_of_PBEsol's_change_eV": {"initial_state": 0.79, "final_state": -0.13}}], "near_atoms_angstrom": {"Cl271": [0.0, 0.0, 0.0], "Al154": [-0.14, 0.35, -2.23], "Al156": [2.08, 1.0, -0.19], "Al161": [-1.66, 0.61, 1.67], "O71": [-1.86, -1.2, 1.28], "O205": [0.64, -1.21, -2.44], "O212": [2.24, 0.7, 1.58], "O210": [1.53, 1.15, -2.18], "O217": [-1.56, 2.28, 0.93], "Al174": [-0.34, 2.89, -0.22], "O228": [2.82, -0.52, -0.89], "O196": [1.37, 2.7, -0.04], "O244": [-0.44, 0.86, 3.0], "O98": [-0.88, 2.34, -1.92], "O215": [-1.82, 0.08, -2.64], "Al183": [0.38, -2.8, -1.65], "Al165": [1.27, 0.23, 3.03]}, "PBEsol's initial-state changes of the near atoms' lines, with no hole, eV": {"Al154 2p": 0.74, "Al156 2p": 0.24, "Al161 2p": 0.54, "O71 1s": 0.22, "O205 1s": 0.39, "O212 1s": 0.33, "O210 1s": 0.34, "O217 1s": 0.79, "Al174 2p": 0.55, "O228 1s": 0.23, "O196 1s": 0.66, "O244 1s": 0.41, "O98 1s": 0.42, "O215 1s": 0.1, "Al183 2p": 0.46, "Al165 2p": 0.41}}], "agreement_of_the_functionals_on_the_changes": {"margin": 0.1, "all methods": {"on_each_atom's_sign": {"agree": 2, "disagree": 0}, "on_each_pair's_order": {"agree": 0, "disagree": 0, "too_close_to_tell": 1}}, "r²SCAN against HSE06": {"on_each_atom's_sign": {"agree": 2, "disagree": 0}, "on_each_pair's_order": {"agree": 0, "disagree": 0, "too_close_to_tell": 1}, "mean_difference": -0.015, "mean_absolute_difference_as_percent_of_the_mean_size": 2.2, "mean_absolute_difference_in_changes_between_atoms_as_percent_of_their_mean_size": null}, "PBEsol against HSE06": {"on_each_atom's_sign": {"agree": 2, "disagree": 0}, "on_each_pair's_order": {"agree": 0, "disagree": 0, "too_close_to_tell": 1}, "mean_difference": -0.08, "mean_absolute_difference_as_percent_of_the_mean_size": 11.5, "mean_absolute_difference_in_changes_between_atoms_as_percent_of_their_mean_size": null}}, "median minutes for one hole on 32 CPUs, with each functional starting from the last one's orbitals": {"PBEsol": 7.3, "r²SCAN": 5.7, "HSE06": 58.4}, "run_times": ["single points of the ground state in VASP, in PBEsol, then r²SCAN, then HSE06, 2 runs (270 atoms): 4,954 to 6,063 s each on 32 vCPUs (AMD EPYC).", "single points with a core hole in VASP, in PBEsol, then r²SCAN, then HSE06, 13 runs (270 atoms): 3,153 to 8,145 s each on 32 vCPUs (AMD EPYC, Intel Xeon)."]}